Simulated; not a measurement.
{"formula": "Te4O9", "space_group": "R-3", "property": "point defect", "of": {"defect": "F on O's site", "site": ["O", "18f", 0.0187, 0.1736, 0.2593]}, "method": {"name": "HSE06 supercell at one k-point, with the atoms held where r²SCAN+rVV10 left them after a search in PBEsol, and corrected for its size", "program": "VASP 6.6.1, with our DFT code for the band gap and the permittivities, and pydefect 0.10.1 for the correction", "known_error": "Twenty donors' levels were 0.13 eV from measured ones on average, but the eight deeper than 0.1 eV were 0.3 off and the worst 1.2."}, "notes": ["Only the nearest neighbours are listed, so longer bonds may be left out.", "The remaining notes are on the crystal's structure and ground state.", "The gap in r²SCAN+rVV10 is typically 20 to 30% too narrow, by our tests."], "caution": "Some of these results are doubtful; see the notes after them.", "values": {"host_band_gap_eV": 3.57, "stable_charges": null, "transition_levels": [{"charges": "+1/-1", "above_valence_band_eV": null, "below_conduction_band_eV": null}]}, "structure": {"cell": {"a": 9.327, "c": 14.463}, "sites": [["Te", "6c", 0, 0, 0.1817], ["Te", "18f", 0.0214, 0.2847, 0.5808], ["O", "18f", 0.0187, 0.1736, 0.2593], ["O", "18f", 0.0303, 0.7713, 0.5461], ["O", "18f", 0.0328, 0.1795, 0.9004]], "relaxed_in": "r²SCAN+rVV10", "starting_structure": "a measured one from the Crystallography Open Database"}, "ground_state": {"method": "r²SCAN+rVV10", "program": "our DFT code", "energy_above_hull_meV_per_atom": 0, "magnetic_order": "none"}, "notes_on_the_results": {"notes": ["Charges from +1 to −1 were calculated, in a supercell of 104 atoms whose images lie 11.8 Å apart. There, at one mean-value k-point, away from Γ, VASP relaxed eleven defect structures with PBEsol, and then, with r²SCAN+rVV10, the best at each charge that the defect held. A relaxation stops, often at its first step in the second functional, once it is predicted to gain under 4 meV more in the first or 8 meV in the second, and that gain is counted. One that runs out of steps may have up to 50 meV left. The size correction (after Kumagai and Oba) uses a static permittivity of 7 to 22 by axis. Of three sites it is on the one that is lowest at a charge of +1, by 0.20 and 0.28 eV in PBEsol. Its other charges were started only there, and on another site its levels may differ.", "VASP then ran HSE06 on two of the defect's structures and on the perfect cell, with the atoms held. Those are the states that were stable in r²SCAN or might become so, and the hybrid hasn't tested any other charge. The valence-band top is the perfect cell's highest level, moved by r²SCAN's step from its k-point to the true top, and the gap of 3.6 eV is HSE06's by our DFT code. These values leave out spin–orbit coupling, which hardly changes the ground state's gap.", "As the Fermi level rises through the gap, the defect's charge seems to go from +1 to −1. (+1/−1) isn't settled: at a charge of 0, the search for a trapped electron found only one that has at most a quarter of its orbital on any one atom, and whose depth this method can't give. Such a carrier can still be a small polaron that one atom shares with its neighbours. By r²SCAN or r²SCAN+rVV10, with the self-interaction taken out, most that we examined had over two thirds of their orbital on seven atoms. Whatever that state's energy, the charges +1 and −1 cross 2.58 eV above the valence-band top and 1.00 eV below the conduction-band bottom, so the donor level is at least that deep. The charge of −1 may not be stable at all, since the state at a charge of 0 may lie lower.", "Counting from the valence-band top, the study from r²SCAN+rVV10's energies, in the same gap, has (+1/−1) unsettled at 2.58 eV.", "At a charge of +1, it has 2 Te at 1.99 to 2.35 Å, where O had 2 Te at 1.90 to 2.03 Å. At a charge of −1, it has 2 Te at 2.04 to 2.48 Å, where O had 2 Te at 1.90 to 2.03 Å, and lies 0.5 Å off the site.", "HSE06 often makes so wide a gap too narrow, by a few tenths of an eV or, in the widest, by over 2 eV, so levels may lie further from one edge or both than is given, and one just inside the true gap may be missed."]}, "run_times": {"this_property": ["Our DFT code, r²SCAN single point (26 atoms, 32 k-points): 16 s on 4 vCPUs (Intel Xeon).", "Our DFT code, r²SCAN single point (26 atoms, 5×5×5 k-mesh): 8 s on 16 vCPUs (Intel Xeon).", "Our DFT code, r²SCAN single point with band energies, 3 runs (26 atoms, 32 k-points): from 12 s (bands at 15 k-points) to 16 s (bands at 48 k-points) on 16 vCPUs (AMD EPYC), summing to 43 s.", "Our DFT code, r²SCAN single point with band energies (26 atoms, 50 k-points, bands at 4 k-points): 10 s on 4 vCPUs (AMD EPYC).", "Our DFT code, HSE06 single point with band energies (26 atoms, 32 k-points, bands at 1 k-point): 55 s on 16 vCPUs (AMD EPYC).", "Our DFT code, r²SCAN DFPT Γ-point phonons, permittivity and Born charges with their ground state (26 atoms, 50 k-points, 72-point k-mesh for the field's response in a reduced basis): 12 min on 16 vCPUs (AMD EPYC).", "pydefect, finite-size charge corrections, 20 runs: 2 to 3 s each on 4 vCPUs, summing to 47 s.", "Its runs, timed or not, include those on the perfect crystal, and the semilocal search for the defect's structures."]}}